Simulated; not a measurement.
{"formula": "La4CuSi3", "space_group": "Pmm2", "property": "orbital make-up of the electronic states", "method": {"name": "r²SCAN, with Löwdin's projections of the states", "program": "our DFT code", "known_error": "In our tests on 61 crystals, our DFT code and VASP agreed within 0.05 eV on a centre and 1 point on a share nine times in ten, but another choice of orbitals often changes a share by 10 to 60% of itself, and typically moves a centre by 0.1 eV, or by 0.3 for an early metal's d and 0.7 for a metal's p."}, "notes": ["Our DFT code projects the states on free atoms' orbitals, made orthogonal by Löwdin's method, and our own script averages over energy, so counts and shares are approximate.", "The remaining notes are on the crystal's structure and ground state.", "r²SCAN can give a metal moments that are too large, or that the real one lacks, and can choose the wrong order."], "caution": "The crystal's structure or ground state is in some doubt; see the notes after the results.", "structure": {"cell": {"a": 4.094, "b": 4.453, "c": 11.413}, "sites": [["La", "1a", 0, 0, 0], ["La", "1b", 0, 0.5, 0.5003], ["La", "1c", 0.5, 0, 0.2859], ["La", "1d", 0.5, 0.5, 0.7831], ["Cu", "1a", 0, 0, 0.6924], ["Si", "1b", 0, 0.5, 0.2073], ["Si", "1c", 0.5, 0, 0.5783], ["Si", "1d", 0.5, 0.5, 0.0781]], "relaxed_in": "r²SCAN", "starting_structure": "a calculated one from the Alexandria database"}, "values": {"filled_shells": null, "shares_at_the_fermi_level_percent": null}, "ground_state": {"method": "r²SCAN", "program": "our DFT code", "energy_above_hull_meV_per_atom": 61, "magnetic_order": "ferrimagnetic", "kind_of_order_is_decided_in_this_method": false}, "notes_on_the_results": {"notes": ["A run for this analysis departs from the ground state's: a moment differs by 0.19 μB. So one of the two isn't converged, or they are in different states. For that reason its figures, which follow, don't count as the crystal's values. Filled states per atom, of the shells that this analysis covers, with their centre, and in brackets their mean energies around the 10% and the 90% mark: La 5d, 2.2 electrons at −1.75 eV (−5.72 to −0.26); La 4f, 0.1 electrons at −1.46 eV (−4.42 to −0.21); Cu 3d, 9.7 electrons at −3.19 eV (−3.59 to −2.48); Si 3p, 2.9 electrons at −2.43 eV (−5.19 to −0.76). Energies are from the Fermi level, and states are counted down to −12 eV, or −17 for La 5d and Si 3p. A shell may have gaps between its marks, and a little weight in a distant band can pull either one far out. The d shell of La is wide enough to take in part of its neighbours' states, so its count can be too high. The f shell of La is empty in the free atom, so what is counted in it is mixed in from other states, and depends much on the projection.", "A run for this analysis departs from the ground state's: a moment differs by 0.19 μB. So one of the two isn't converged, or they are in different states. For that reason its figures, which follow, don't count as the crystal's values. States at the Fermi level, per eV and per atom of each element: La 5d 0.823, La 4f 0.078, Cu 3d 0.106 and Si 3p 0.210. So the states there are 66% La 5d, 6% La 4f, 2% Cu 3d, 13% Si 3p and 14% in other orbitals. The d shell of La is wide enough to take in part of its neighbours' states, so its share can be too high. The f shell of La is empty in the free atom, so its share depends much on the projection. All the states, of both spins, per eV and atom: 0.628 at the Fermi level. Below it they average 0.681 over 0.3 eV and 0.705 over 1.5 eV, and above it 0.810 and 0.815. Within 1.5 eV of the Fermi level, and averaged over about 0.1 eV, that density is highest (1.06) at the upper end of that range. It is lowest (0.56) at +1.00 eV.", "The remaining notes are on the crystal's structure and ground state.", "The magnetic order is undecided, since the lowest states are too close to rank with confidence."]}, "run_times": {"this_property": ["Our DFT code, r²SCAN single point with density of states, 2 runs (8 atoms, 1,440-point k-mesh for the density of states, spin-polarised): 3.3 min (216 k-points) and 3.8 min (780 k-points) on 16 vCPUs (AMD EPYC)."]}}